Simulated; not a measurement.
{"formula": "CaLa2MgN", "space_group": "P4/mmm", "property": "Bader charges", "method": {"name": "r²SCAN+rVV10, with Bader's analysis of the density", "program": "our DFT code", "known_error": "In our tests on over 100 crystals, our DFT code's and VASP's mean charges of an element differed by 0.01 e in the median, and by about 0.3 e at most, in perchlorates, where our DFT code's match a calculation with all the electrons."}, "notes": ["A Bader charge is not an oxidation state: in a salt it's usually smaller, and in an alloy it also counts how the atoms share the space.", "Our own script averages the atoms' charges, and gives any maximum of the density on a bond between two like atoms of a non-metal or metalloid to those atoms.", "Electrons between the atoms, as in an electride, count as an atom's unless the density has a maximum there."], "values": {"mean_charges_e": {"Ca": 1.25, "La": 0.97, "Mg": -1.3, "N": -1.9}, "mean_basin_volumes_Å3": {"Ca": 16.1, "La": 29.7, "Mg": 40.5, "N": 17.5}}, "structure": {"cell": {"a": 5.153, "c": 5.024}, "sites": [["Ca", "1a", 0, 0, 0], ["La", "2e", 0, 0.5, 0.5], ["Mg", "1c", 0.5, 0.5, 0], ["N", "1b", 0, 0, 0.5]], "relaxed_in": "r²SCAN+rVV10", "starting_structure": "a calculated one from the Alexandria database"}, "ground_state": {"method": "r²SCAN+rVV10", "program": "our DFT code", "energy_above_hull_meV_per_atom": 39, "magnetic_order": "none"}, "run_times": {"this_property": ["Our DFT code, r²SCAN+rVV10 single point with Bader charges (5 atoms, 640 k-points): 16 s on 4 vCPUs (AMD EPYC)."]}}